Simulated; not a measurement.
{"formula": "KMo3O9", "space_group": "C2/m", "property": "relaxed structure and ground state", "method": {"name": "PBE", "program": "dft", "in_general": "The crystal is relaxed with density functional theory in a plane-wave PAW code, using PBE, a GGA functional, with spin. DFT starts from a learned potential's guess (PET-MAD or PET-OMat) where that lies near the starting structure, and from the starting structure too where the guess goes far. A few collinear magnetic orders are tried wherever a moment survives, and the relaxation keeps the starting symmetry unless such an order lowers it. All this is at 0 K, for perfectly ordered crystals, without zero-point energy, spin–orbit coupling, a Hubbard U or long-range dispersion forces."}, "values": {"volume_Å3_per_atom": 14.84, "density_g_per_cm3": 4.05, "formation_energy_eV_per_atom": -2.013, "band_gap_eV": 0.68, "least_direct_gap_eV": 0.7, "magnetic_order": "none"}, "structure": {"cell": {"a": 15.52, "b": 7.69, "c": 6.473, "beta": 92.68}, "sites": [["K", "4i", 0.2011, 0, 0.8382], ["Mo", "4i", 0.3809, 0, 0.3671], ["Mo", "8j", 0.0565, 0.2402, 0.265], ["O", "4g", 0, 0.2416, 0], ["O", "4i", 0.0356, 0, 0.2945], ["O", "4i", 0.2854, 0, 0.4896], ["O", "4i", 0.3516, 0, 0.1088], ["O", "4i", 0.4625, 0, 0.6973], ["O", "8j", 0.0797, 0.2638, 0.5836], ["O", "8j", 0.1606, 0.2345, 0.1977]], "relaxed_in": "PBE", "starting_structure": "a measured one from the Crystallography Open Database", "before_relaxation": {"space_group": "C2/m", "cell": {"a": 14.299, "b": 7.737, "c": 6.394, "beta": 92.62}, "sites": [["K", "4i", 0.183, 0, 0.8351], ["Mo", "4i", 0.377, 0, 0.3594], ["Mo", "8j", 0.0601, 0.2396, 0.269], ["O", "4g", 0, 0.2415, 0], ["O", "4i", 0.0401, 0, 0.2951], ["O", "4i", 0.2739, 0, 0.4824], ["O", "4i", 0.3473, 0, 0.0967], ["O", "4i", 0.4615, 0, 0.6897], ["O", "8j", 0.0835, 0.2622, 0.5911], ["O", "8j", 0.1726, 0.2412, 0.2037]]}}, "measured": ["Measured at an unlisted temperature: a = 14.299 Å, b = 7.737 Å, c = 6.394 Å and β = 92.62° (Zeitschrift für Naturforschung B 32, 365, 1977; COD 7221173). The relaxed volume is 9.2% larger. In the measured cell, the relaxed fractional coordinates put every atom within 0.26 Å of its measured place."], "notes_on_the_results": {"notes": ["Relaxed KMo₃O₉: space group C2/m, 26 atoms in the primitive cell, 14.84 Å³ per atom, 4.05 g/cm³", "Neighbours: K has 8 O at 2.66 to 3.18 Å [3 more O at 3.73 to 3.82 Å]. Mo1 has 6 O (2 at 1.71, 2 at 1.94 and 2 at 2.43 to 2.48 Å, the nearest two 105° apart) [MoO₆ octahedron, uneven bonds, angles 71 to 105°]. Mo2 has 6 O (5 at 1.69 to 2.08 and 1 at 2.38 Å) [MoO₆ octahedron, uneven bonds, angles 73 to 102°]. O1 and O2 have 2 Mo at 1.89 Å (157 to 179° apart). O3 and O4 have 1 Mo at 1.71 Å and 1 K at 2.66 to 2.85 Å. O5 has 4 Mo (2 at 2.04, 1 at 2.43 and 1 at 2.48 Å, the nearest two 158° apart). O6 has 3 Mo (1 at 1.94, 1 at 2.08 and 1 at 2.38 Å, the nearest two 106° apart) and 1 K at 3.18 Å. O7 has 1 Mo at 1.69 Å and 2 K at 2.98 and 3.03 Å. The shortest Mo–Mo distance is 3.22 Å.", "Formation energy: −2.013 eV per atom, from bcc K (space group Im-3m), bcc Mo (space group Im-3m) and O₂ molecules.", "Magnetism: no moments. No lower state came from starting with parallel or opposed spins.", "Band gap (PBE): 0.68 eV, indirect, from the zone-boundary point k = (0.5, 0.5, 0) to a point near k = (0, 0.5, 0.29). The least direct gap is 0.70 eV, at the zone-boundary point k = (0.5, 0.5, 0). Here k is in the reciprocal axes of the conventional cell."]}, "run_times": {"this_calculation": ["The learned potential PET-MAD, first guess at the structure, which DFT may not use (26 atoms): 11 s on 4 vCPUs (Intel Xeon).", "PBE single point, 3 runs (26 atoms): from 9 s (18 k-points, light settings) to 17 s (18 k-points, spin-polarised, light settings) on 4 vCPUs (AMD EPYC), summing to 41 s.", "PBE single point (26 atoms, 120 k-points): 8 s on 16 vCPUs (AMD EPYC).", "PBE relaxation, 2 runs (26 atoms, 30 k-points): 9 s (2 steps) and 18 s (9 steps) on 16 vCPUs.", "PBE single point with band energies, 2 runs (26 atoms, 60 k-points): 8 s (bands at 53 k-points) and 13 s (bands at 118 k-points) on 16 vCPUs (AMD EPYC).", "Together these used 18 vCPU-minutes."]}}